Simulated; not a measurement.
{"formula": "Y2AlF9", "space_group": "P-3m1", "property": "lattice thermal conductivity", "of": {"temperature_K": 300}, "method": {"name": "harmonic phonons by finite displacements in r²SCAN", "program": "Our DFT code for the forces and phonopy 4.13 for the interpolation, with our own scripts for the force constants and sums", "known_error": "In our tests of r²SCAN, 11 of 136 crystals with a measured structure had an imaginary mode, and in 7 crystals whose lowest mode was at 20i to 73i cm⁻¹, VASP's lay within 9 cm⁻¹ of it."}, "notes": ["The remaining notes are on the crystal's structure and ground state.", "The gap of a halide in r²SCAN is typically 25 to 35% too narrow, by our tests."], "caution": "Some of these results are doubtful; see the notes after them.", "structure": {"cell": {"a": 5.77, "c": 7.152}, "sites": [["Y", "2d", "1/3", "2/3", 0.309], ["Al", "1a", 0, 0, 0], ["F", "3f", 0.5, 0, 0.5], ["F", "6i", 0.1487, 0.8513, 0.1445]], "relaxed_in": "r²SCAN", "starting_structure": "a calculated one, made by putting other elements into a structure from the Materials Project or the Crystallography Open Database and relaxing it with the learned potential PET-OMat"}, "values": {"conductivity_W_per_m_K": null}, "ground_state": {"method": "r²SCAN", "program": "our DFT code", "energy_above_hull_meV_per_atom": 73, "magnetic_order": "none"}, "notes_on_the_results": {"notes": ["No conductivity was calculated, since the Boltzmann equation needs every phonon to be real.", "There are imaginary modes at 2 of the 4 wavevectors that were calculated. The lowest calculated mode is 34i cm⁻¹ at A. It has 100% of its kinetic energy on F, and moves the atoms mostly perpendicular to c. F moves furthest. So the crystal would distort at 0 K, unless zero-point motion prevents it. Heat can make such a structure stable, which harmonic phonons can't show.", "The remaining notes are on the crystal's structure and ground state.", "The crystal's relaxation began in space group P321 with 12 atoms in the primitive cell, and ended within 0.03 Å of the higher symmetry of space group P-3m1."]}, "run_times": {"this_property": ["Our DFT code, r²SCAN single point, 13 runs (12 atoms, 4×4×4 k-mesh): 10 to 23 s each on 4 vCPUs (AMD EPYC), summing to 3.8 min.", "Our DFT code, r²SCAN single point, 28 runs (24 atoms, 32 k-points): 11 to 18 s each on 16 vCPUs (AMD EPYC), summing to 6.7 min.", "Our DFT code, r²SCAN DFPT permittivity and Born charges with their ground state (12 atoms, 4×4×4 k-mesh, further k-points of its own for the field's response): 11 s on 16 vCPUs (AMD EPYC).", "phonopy, phonon spectrum and thermal properties from given force constants (12 atoms): 3 s on 4 vCPUs (AMD EPYC).", "phonopy, phonon density of states from given force constants (12 atoms): 2 s on 4 vCPUs (AMD EPYC).", "Together these used 2.1 vCPU-hours."]}}